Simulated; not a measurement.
{"formula": "ScVFe2", "space_group": "P4/mmm", "property": "electric field gradients and quadrupole couplings", "method": {"name": "r²SCAN", "program": "dft", "known_error": "In our tests on 74 crystals, none a known magnet or with a U, 83 quadrupole couplings lay typically 10% from the measured ones, but small ones can be far off, and in four salts with nearly degenerate d orbitals Fe's Mössbauer splittings were mostly 1.6 to 3 times too large."}, "notes": ["The gradients are for atoms at rest. Vzz is the tensor's principal value of largest size. A coupling is the size of eQVzz/h, for the isotope's tabulated quadrupole moment Q (Stone, IAEA, INDC(NDS)-0833, 2021).", "The gradients are those of the magnetic state, whose order, uneven filling of the orbitals or slight distortion can give a site a gradient or an asymmetry that the structure's symmetry forbids. Where it makes a site's atoms differ, the largest is given. An NQR line leaves out the hyperfine field of that order, which would split it.", "The remaining notes are on the crystal's structure and ground state.", "r²SCAN puts the magnetic metals Cr, Fe and Co too low in energy beside many of their compounds, so one that has been made can seem unstable, most of all where that element is among its competing phases.", "r²SCAN can give a metal moments that are too large, or that the real one lacks, and can choose the wrong order."], "caution": "Some of these results are doubtful; see the notes after them.", "structure": {"cell": {"a": 3.019, "c": 6.39}, "sites": [["Sc", "1a", 0, 0, 0], ["V", "1b", 0, 0, 0.5], ["Fe", "2h", 0.5, 0.5, 0.2846]], "relaxed_in": "r²SCAN", "starting_structure": "a calculated one from the Alexandria database"}, "values": {"sites": {"Sc": {"Vzz_1e21_V_per_m2": -1.25, "asymmetry": 0.0, "isotope": "45Sc", "quadrupole_coupling_size_MHz": 6.66, "highest_NQR_line_MHz": 1.43}, "V": {"Vzz_1e21_V_per_m2": 0.08, "asymmetry": 0.0, "Vzz_axis": "along c", "isotope": "51V", "quadrupole_coupling_size_MHz": 0.098, "highest_NQR_line_MHz": 0.021}, "Fe": {"Vzz_1e21_V_per_m2": -0.26, "asymmetry": 0.0}}}, "ground_state": {"method": "r²SCAN", "program": "dft", "energy_above_hull_meV_per_atom": 126, "magnetic_order": "ferrimagnetic"}, "notes_on_the_results": {"notes": ["At V, a coarser mesh of k-points changes the gradient by 13%.", "By Löwdin's projections, V's d orbitals hold 3.94 electrons, and dxy + dx²−y² − (dxz + dyz)/2 − dz² is −0.01, with z along the axis of Vzz. These counts move charge from anions to cations, so they compare only between sites with like neighbours, and to about 0.03 electron. A positive imbalance makes Vzz more positive, but uneven p orbitals, which aren't counted, often outweigh it.", "At Sc and Fe, a coarser mesh of k-points may change the gradient by up to a quarter, or by 0.04 × 10²¹ V/m² where it is small."]}, "run_times": {"this_property": ["r²SCAN single point with electric field gradients, 2 runs (4 atoms, spin-polarised): 21 s (6,498 k-points) and 45 s (17,496 k-points) on 16 vCPUs (AMD EPYC).", "r²SCAN single point (4 atoms, 3,388 k-points, spin-polarised): 95 s on 4 vCPUs (Intel Xeon).", "Together these used 24 vCPU-minutes."]}}